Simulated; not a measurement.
{"formula": "Ti3Ni4P4", "space_group": "Immm", "property": "optical response and colour of a metal", "method": {"name": "r²SCAN", "program": "dft", "known_error": "In our tests on 21 metals, its reflectance near 633 nm missed the measured one by 4 percentage points in the median, but by 19 to 28 in copper, TiN and AuAl₂, and in an earlier test by 38 in VN."}, "notes": ["The spectrum is that of independent particles, without local fields or spin–orbit coupling. The free electrons' damping isn't calculated, but taken as 0.1 eV. The transitions between bands are smeared by 0.1 eV, and their lifetimes, which would smooth peaks and dips, are left out.", "A reflectance is a flat surface's at normal incidence, and the colour is that of its mirror reflection in daylight. They and ε are means over polarisations. The film is free-standing and has that mean ε, and the sunlight is AM1.5G. The sphere is far smaller than the wavelength, and a value for a range is a mean over photon energy.", "The lowest plasmon is taken as the first energy at which ε₁ rises through zero with an ε₂ under 2, or under 5 if that zero is sharp. The strongest peak of energy loss can lie far higher. Over 8 eV ε₁ often grazes zero, so the plasmon can be many eV wide, and another zero could have counted. Its energy hasn't been tested against measurement."], "caution": "The crystal's structure or ground state is in some doubt; see the notes after the results.", "values": {"unscreened_plasma_energy_of_free_electrons_eV": 2.77, "least_unscreened_plasma_energy_over_polarisations_eV": 2.48, "polarisation_of_plasmon_and_onset": "along b", "lowest_plasmon_eV": 20.85, "interband_onset_eV": null, "reflectance_percent": {"450 nm": 47, "550 nm": 52, "633 nm": 50, "650 nm": 50}, "permittivity_at_633_nm": {"ε1": 6.6, "ε2": 21}, "interband_ε2": {"0.5 eV": 51, "0.75 eV": 33, "1 eV": 30, "1.25 eV": 27, "1.5 eV": 22, "2 eV": 21, "3 eV": 13, "5 eV": 8.7}, "colour_CIELAB": {"L*": 77, "a*": -2, "b*": 4, "C*": 5}, "sunlight_absorbed_by_an_opaque_piece_percent": 47, "daylight_through_a_10_nm_film_percent": 22, "width_of_hyperbolic_range_eV": 0.0, "absorption_of_a_small_sphere_in_water_um2_per_um3": {"400 to 700 nm": 14, "700 to 1350 nm": 5.3}, "mean_interband_ε2_from_800_to_2500_nm": 32}, "structure": {"cell": {"a": 3.52, "b": 6.475, "c": 11.914}, "sites": [["Ti", "2a", 0, 0, 0], ["Ti", "4j", 0.5, 0, 0.3872], ["Ni", "8l", 0, 0.3036, 0.3242], ["P", "4h", 0, 0.2123, 0.5], ["P", "4i", 0, 0, 0.2227]], "relaxed_in": "r²SCAN", "starting_structure": "a calculated one from the Alexandria database"}, "ground_state": {"method": "r²SCAN", "program": "dft", "energy_above_hull_meV_per_atom": 45, "magnetic_order": "none"}, "notes_on_the_results": {"notes": ["The free electrons' plasma energy is 2.77 eV (2.8 along a, 3.0 along b and 2.5 along c). The plasmon is given for light polarised along b, where the crystal conducts best. That polarisation's ε₁ first rises through zero at 0.82 eV, but with an ε₂ of 28 that is too damped to count as a plasmon. The lowest zero that is sharp, or has little loss, is the plasmon at 20.85 eV.", "For light polarised along b, the ε₂ of the transitions between bands is already over 1 at 0.3 eV, the lowest energy that is looked at, so no onset is given. A clear window, in which it stays under 1 just above the plasmon, is looked for only where the plasmon lies under 5 eV.", "At 633 nm, depending on the polarisation, it reflects 52% along a, 50% along b and 50% along c, a contrast of 2 points.", "The absorption of a small sphere of it in water has no strong, clear peak between 0.5 and 5 eV, but rises to 46 μm² per μm³ by 5 eV. The sphere's plasmon needs ε₁ near −3.5 and a small ε₂.", "From 3.73 eV to 4.69 eV, ε₁ is negative for one polarisation and positive for another, and that is the widest of several such stretches. But to count as hyperbolic it has to be larger in size than ε₂ in both, and no such range is 0.05 eV wide. Within that stretch it comes nearest at 4.52 eV, where ε is −1.2 + 9.1i along a, 1.8 + 9.9i along b and 0.58 + 8.8i along c.", "The remaining notes are on the crystal's structure and ground state.", "The crystal lies 45 meV per atom above another structure of this formula, one from OQMD in space group Pm."]}, "run_times": {"this_property": ["r²SCAN single point with independent-particle optics (11 atoms, 480 k-points, 240-point k-mesh for the optics, 144 bands, k·p interpolation between the k-points): 83 s on 4 vCPUs (Intel Xeon)."]}}